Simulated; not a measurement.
{"formula": "BaMg2Zn2", "space_group": "I4/mmm", "property": "optical response and colour of a metal", "method": {"name": "r²SCAN", "program": "dft", "known_error": "In our tests on 21 metals, its reflectance near 633 nm missed the measured one by 4 percentage points in the median, but by 19 to 28 in copper, TiN and AuAl₂, and in an earlier test by 38 in VN."}, "notes": ["The spectrum is that of independent particles, without local fields or spin–orbit coupling. The free electrons' damping isn't calculated, but taken as 0.1 eV. The transitions between bands are smeared by 0.1 eV, and their lifetimes, which would smooth peaks and dips, are left out.", "A reflectance is a flat surface's at normal incidence, and the colour is that of its mirror reflection in daylight. They and ε are means over polarisations. The film is free-standing and has that mean ε, and the sunlight is AM1.5G. The sphere is far smaller than the wavelength, and a value for a range is a mean over photon energy.", "The lowest plasmon is taken as the first energy at which ε₁ rises through zero with an ε₂ under 2, or under 5 if that zero is sharp. The strongest peak of energy loss can lie far higher. Over 8 eV ε₁ often grazes zero, so the plasmon can be many eV wide, and another zero could have counted. Its energy hasn't been tested against measurement."], "values": {"unscreened_plasma_energy_of_free_electrons_eV": 5.48, "least_unscreened_plasma_energy_over_polarisations_eV": 5.12, "polarisation_of_plasmon_and_onset": "none, as they are those of the mean ε", "lowest_plasmon_eV": 9.97, "interband_onset_eV": null, "reflectance_percent": {"450 nm": 65, "550 nm": 69, "633 nm": 68, "650 nm": 68}, "permittivity_at_633_nm": {"ε1": -11, "ε2": 15}, "interband_ε2": {"0.5 eV": 68, "0.75 eV": 31, "1 eV": 18, "1.25 eV": 13, "1.5 eV": 17, "2 eV": 14, "3 eV": 5.6, "5 eV": 2.8}, "plasmonic_quality_−ε1/ε2_at_633_nm": 0.73, "colour_CIELAB": {"L*": 86, "a*": -2, "b*": 3, "C*": 4}, "sunlight_absorbed_by_an_opaque_piece_percent": 29, "daylight_through_a_10_nm_film_percent": 32, "width_of_hyperbolic_range_eV": 0.0, "absorption_of_a_small_sphere_in_water_um2_per_um3": {"400 to 700 nm": 26, "700 to 1350 nm": 5.7}, "mean_interband_ε2_from_800_to_2500_nm": 24}, "structure": {"cell": {"a": 4.547, "c": 12.581}, "sites": [["Ba", "2a", 0, 0, 0], ["Mg", "4d", 0, 0.5, 0.25], ["Zn", "4e", 0, 0, 0.3915]], "relaxed_in": "r²SCAN", "starting_structure": "a calculated one from the Open Quantum Materials Database"}, "ground_state": {"method": "r²SCAN", "program": "dft", "energy_above_hull_meV_per_atom": 23, "magnetic_order": "none"}, "notes_on_the_results": {"notes": ["The free electrons' plasma energy is 5.48 eV (5.6 across c and 5.1 along c). With the transitions between bands, the lowest plasmon lies at 9.97 eV, where the mean ε₁ rises through zero and ε₂, with the free electrons' part, is 0.39.", "Up to 8 eV, the mean ε₂ of the transitions between bands has local peaks of 19 at 1.6 eV and 1.3 at 7.6 eV. It is already over 1 at 0.3 eV, the lowest energy that is looked at, so no onset is given. A clear window, in which it stays under 1 just above the plasmon, is looked for only where the plasmon lies under 5 eV.", "At 633 nm, depending on the polarisation, it reflects 69% across c and 66% along c, a contrast of 2 points by the unrounded values.", "The absorption of a small sphere of it in water has no strong, clear peak between 0.5 and 5 eV, but rises to 176 μm² per μm³ by 5 eV. The sphere's plasmon needs ε₁ near −3.5 and a small ε₂."]}, "run_times": {"this_property": ["r²SCAN single point with independent-particle optics (5 atoms, 512 k-points, 71 bands, k·p interpolation between the k-points): 46 s on 4 vCPUs (AMD EPYC)."]}}